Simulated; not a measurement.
{"what": "Modifying a surface, as before an etch: added F, on bare NbN(100)", "coverage": "12 F atoms in the cell, which is 15.5 per nm², or 3/2 for each (1×1) cell of the unreconstructed face", "series": "The coverage changes, through 1, 2, 4, 6, 8, 12, 16 and 24 in the cell.", "method": "Plane-wave PAW DFT in our DFT code, with a smooth cutoff centred on 570 eV, a shifted 4×4 mesh, a dipole correction, and Gaussian smearing of 0.2 eV, extrapolated to zero. Slabs and gases were relaxed in r²SCAN+rVV10. RPBE and rev-vdW-DF2 are single points on the r²SCAN+rVV10 structures and lattice, and of those only rev-vdW-DF2 has dispersion. The cell keeps the untreated lattice, so a modified layer can be strained. Energies have no zero-point, thermal or spin–orbit terms, and none is a barrier. Each slab's energy had a search for lower electronic states, spin-polarised ones included. Each gas is the lowest of a few shapes, in each functional's own lowest spin, which needn't be the measured ground state.", "starting_surface": "Nb₃₂N₃₂, over 77.5 Å². The slab was cut from the bulk crystal, with 4 atomic layers. The lowest 2 are held at the bulk's places.", "search": "Basin hopping with short anneals, on the learned potentials PET-MAD-XS and PET-MAD-S (1.6), which have no spin, tried 17,444 structures, with the added atoms on the surface, in its bonds and beneath it. From the lowest, 200 more were tried on another learned potential. The lowest structures on like materials, at a neighbouring coverage (after a further search) and with other added elements were also tried here, first on a learned potential. The structure shown was missed by this coverage's own search, and found by a further search from a neighbouring coverage's lowest. The surface's own atoms could move, but none was added or lost. A structure didn't count if a molecule had come off, if two like added atoms had bonded, if one lay among the held atoms, or if it stood over 6 Å above the starting top. DFT calculated 19 of them and relaxed 4, with PET-MAD-S choosing the optimiser's steps. DFT ranked them without spin, apart from the few that had a search for lower states. The lowest in this cell needn't be the real surface's form, nor one that it can reach.", "known_errors": "This surface's values haven't been checked against measurements. On elemental metals, r²SCAN+rVV10 overbound 14 measured adatoms by a mean 12% of their bonds (0.41 eV), and RPBE erred by 5%. Against nine measured enthalpies of reactions among main-group gases, the bare electronic energies were off by a mean 2% (0.16 eV) in r²SCAN+rVV10, 8% in RPBE, 5% in rev-vdW-DF2 and 2% in HSE06. Against four of tungsten's fluorides, which also lack spin–orbit coupling, r²SCAN+rVV10 overbound by a mean 7% (0.9 eV). Removal energies haven't been checked against measurements, and aren't etch rates. They can jump by several eV between coverages, with how well the hole heals. Of about 1,600 whose remaining atoms another calculation also reached, a fifth were over 10% lower with the rest in its lowest known form. RPBE's removal energies can be far below the others'. In one test each on Si, TiN and HfO₂, relaxing the slabs in RPBE at its own volume raised them by 1, 5 and 19% (up to 0.65 eV), which closed under a fifth of that difference. A second search, twice as hard and from another seed, ended over 0.05 eV a cell above or below the first in 3 of 78 plain overlayers, and in 33 of 76 rebuilt layers. Those 33 differed by a median 3% of the mean reaction energy (0.04 eV), and four by over 10%. On the same structures and one k-point, VASP differed from our DFT code by a mean 0.7% in both 173 reaction energies (0.01 eV) and 100 removal energies (0.03 eV). Lower structures can still have been missed. A rebuilt layer's shift of levels depends on the structure that its search ended in, which all the methods share. In 76 such layers a second search moved it by a mean 22% (0.24 eV) in r²SCAN+rVV10, and by up to 2 eV, with a change of sign. It moved 78 plain overlayers' shifts by a mean 4%, and seven of those by 0.05 to 0.5 eV.", "doubts": ["Some of these results are doubtful; see the notes after them."], "lowest_structure_in_r²SCAN+rVV10": "Back bonds broken in the cell: 16. Added atoms that lie beneath a neighbour: 8. Atoms other than H, N, O, S and halogens that lie over 1.2 Å from the starting places that they best match: 8 Nb (up to 4.1 Å; 8 lifted by over 1.5 Å, and at most 4.1). With so many moved, another matching of the atoms could give far fewer broken and new bonds. The added atoms have parted a group of 32 of its own atoms from the rest, so which atom came from where is unsure.", "reaction_energies_eV (negative is downhill)": [{"reaction": "1/2 F₂(g) → F(surface)", "mean_from_the_starting_surface": {"r²SCAN+rVV10": -4.29, "RPBE": -3.88, "rev-vdW-DF2": -3.95}, "methods_on_its_sign": "they agree", "mean_from_8_to_12_in_the_cell": {"r²SCAN+rVV10": -4.31, "RPBE": -4.16, "rev-vdW-DF2": -3.87}}, {"reaction": "F(g) → F(surface)", "mean_from_the_starting_surface": {"r²SCAN+rVV10": -5.15, "RPBE": -4.85, "rev-vdW-DF2": -5.13}, "methods_on_its_sign": "they agree"}, {"reaction": "HF(g) → F(surface) + 1/2 H₂(g)", "mean_from_the_starting_surface": {"r²SCAN+rVV10": -1.48, "RPBE": -1.18, "rev-vdW-DF2": -1.24}, "methods_on_its_sign": "they agree"}], "taking_off_an_atom": {"about": "The energy to take one atom of the surface into the gas, alone or with ligands from within 5 Å. PET-MAD-S ranked up to 12 unlike atoms that have enough within that reach, mostly with only their own and the nearest others, and DFT relaxed what the easiest of those left behind. That had no further search, so each value is an upper bound on its reaction's energy in this cell. A lone atom was taken from a modified site. Bonds and moves are net changes, since a like atom can drop into the hole. Only these products were tried.", "from_this_surface": [{"leaves_as": "NbF(g)", "its_unpaired_electrons_in_r²SCAN+rVV10": 4, "energy_eV": {"r²SCAN+rVV10": 7.7, "RPBE": 6.6, "rev-vdW-DF2": 8.08}, "methods_on_the_sign": "they agree", "bonds_cut": {"Nb–N": 5}, "its_ligands": "It had 1 of its 1 ligand already.", "atoms_tried": 4, "largest_move_of_the_rest_Å": 0.64, "with_the_rest_in_its_lowest_known_form": {"about": "Another calculation reached a lower structure of the remaining atoms, by taking NbF₅ off the surface with added F (16 in the cell). Getting there from this one may take several hops, which weren't calculated.", "energy_eV": {"r²SCAN+rVV10": 7.33, "RPBE": 6.16, "rev-vdW-DF2": 7.65}}}, {"leaves_as": "NbF₅(g)", "its_unpaired_electrons_in_r²SCAN+rVV10": 0, "energy_eV": {"r²SCAN+rVV10": 7.19, "RPBE": 4.13, "rev-vdW-DF2": 6.13}, "methods_on_the_sign": "they agree", "bonds_cut": {"Nb–N": 5, "Nb–F": 7}, "its_ligands": "It had none of its 5 ligands, and took 5 from other atoms.", "atoms_tried": 4, "largest_move_of_the_rest_Å": 0.49, "with_the_rest_in_its_lowest_known_form": {"about": "Another calculation reached a lower structure of the remaining atoms, by taking NbF off the surface with added F (8 in the cell). Getting there from this one may take several hops, which weren't calculated.", "energy_eV": {"r²SCAN+rVV10": 4.07, "RPBE": 3.46, "rev-vdW-DF2": 2.78}}}, {"leaves_as": "NF₃(g)", "its_unpaired_electrons_in_r²SCAN+rVV10": 0, "energy_eV": {"r²SCAN+rVV10": 15.41, "RPBE": 12.86, "rev-vdW-DF2": 14.2}, "methods_on_the_sign": "they agree", "bonds_cut": {"Nb–N": 5, "Nb–F": 4}, "its_ligands": "It had none of its 3 ligands, and took 3 from other atoms.", "atoms_tried": 4, "largest_move_of_the_rest_Å": 0.44, "with_the_rest_in_its_lowest_known_form": {"about": "Another calculation reached a lower structure of the remaining atoms, by taking NF₃ off the surface with added F (12 in the cell), in another structure of that surface. Getting there from this one may take several hops, which weren't calculated.", "energy_eV": {"r²SCAN+rVV10": 14.4, "RPBE": 12.0, "rev-vdW-DF2": 13.26}}}], "from_the_starting_surface": [{"leaves_as": "Nb(g)", "its_unpaired_electrons_in_r²SCAN+rVV10": 5, "energy_eV": {"r²SCAN+rVV10": 8.64, "RPBE": 7.92, "rev-vdW-DF2": 9.38}, "methods_on_the_sign": "they agree", "bonds_cut": {"Nb–N": 5}, "atoms_tried": 1, "largest_move_of_the_rest_Å": 0.2}]}, "the_modified_layer": {"about": "All in r²SCAN+rVV10, as means over each group. For the surface's own atoms, two numbers are the values before and after the modification. Bonds are judged by distance. A back bond joins two of the starting surface's atoms, other than H and terminal groups, and counts as broken once it's 25% longer or another atom has gone into it. ICOHP (more negative for a stronger covalent bond, and not a bond energy) and the bond order ICOBI come from our DFT code's own, still provisional projection, and compare only between bonds of the same elements. Bader's charges are left out where their basins are in doubt. Löwdin's depend on the projection, and show only trends.", "added_atoms": [{"atoms": "8 F, bonded to 2 Nb, with at least one of those over 0.6 Å above it", "height_over_those_Å": -0.02, "Bader_charge_e": -0.76, "Löwdin_charge_e": -0.48, "F–Nb": {"length_Å": 2.091, "range_Å": [2.06, 2.19], "ICOHP_eV": -3.53, "ICOBI": 0.35}}, {"atoms": "4 F, bonded to 1 Nb", "height_over_those_Å": 1.86, "Bader_charge_e": -0.66, "Löwdin_charge_e": -0.43, "F–Nb": {"length_Å": 1.9, "ICOHP_eV": -6.13, "ICOBI": 0.75}}], "lowest_and_highest_added_atom_over_the_starting_top_Å": [-2.51, 3.71], "mean_distance_to_the_nearest_like_added_atom_Å": {"F": 2.95}, "the_surface's_atoms": [{"atoms": "16 Nb, bonded to 1 F of the added atoms", "rise_Å": -0.04, "Bader_charge_e": [1.84, 2.05], "change_of_Löwdin_charge_e": 0.19, "back_bonds_an_atom": {"before": 5.5, "kept": 5.0, "broken": 0.5}, "kept_back_bonds": {"to": "N", "length_Å": [2.196, 2.2], "ICOHP_eV": [-3.6, -3.66], "ICOBI": [0.51, 0.528]}}, {"atoms": "4 lifted Nb, bonded to 1 F of the added atoms", "rise_Å": 4.14, "Bader_charge_e": [1.6, 2.21], "change_of_Löwdin_charge_e": 0.48, "back_bonds_an_atom": {"before": 6.0, "kept": 5.0, "broken": 1.0}, "kept_back_bonds": {"to": "N", "length_Å": [2.231, 2.217], "ICOHP_eV": [-3.08, -3.54], "ICOBI": [0.404, 0.517]}}], "broken_back_bonds_in_the_cell": 16}, "levels_eV": {"work_function_before_and_after": {"r²SCAN+rVV10": [3.18, 5.53], "RPBE": [3.0, 5.33], "rev-vdW-DF2": [3.56, 5.72]}, "its_change": {"r²SCAN+rVV10": 2.36, "RPBE": 2.33, "rev-vdW-DF2": 2.16}}, "other_structures": {"others_that_r²SCAN+rVV10_relaxed_to_within_0.01_to_0.2_eV_a_cell": 2}, "structure": {"about": "Relaxed in r²SCAN+rVV10, in Cartesian Å, and without its 16 deepest atoms.", "cell": [[8.805, 0.0, 0.0], [0.0, 8.805, 0.0], [0.0, 0.0, 26.0]], "added": ["F 2.43 4.32 12.47", "F 6.51 0.23 12.47", "F 0.09 1.97 12.47", "F 4.17 6.70 12.47", "F 6.59 6.62 6.29", "F 0.02 4.39 6.29", "F 4.38 4.49 6.26", "F 6.69 2.18 6.26", "F 8.72 0.02 6.26", "F 2.22 6.51 6.26", "F 2.09 2.31 6.25", "F 4.51 8.69 6.25"], "others": ["N 6.65 6.56 10.83", "N 8.76 4.45 10.83", "Nb 0.03 2.34 10.61", "Nb 6.57 8.66 10.61", "Nb 2.06 4.37 10.60", "Nb 4.54 6.63 10.60", "N 2.21 2.20 10.43", "N 4.40 0.01 10.43", "N 4.46 4.43 10.41", "N 6.63 2.26 10.41", "N 8.78 8.75 10.41", "N 2.15 6.58 10.41", "Nb 6.69 4.49 10.40", "Nb 8.72 6.52 10.40", "Nb 4.44 2.24 10.26", "Nb 2.16 8.77 10.26", "Nb 6.59 6.62 8.48", "Nb 0.01 4.39 8.48", "N 0.02 2.18 8.46", "N 4.38 6.63 8.45", "N 6.58 0.03 8.45", "N 2.23 4.38 8.45", "Nb 6.47 2.21 8.34", "Nb 4.41 4.27 8.34", "Nb 0.13 8.79 8.34", "Nb 2.19 6.74 8.34", "Nb 2.28 2.12 8.33", "Nb 4.32 0.08 8.33", "N 6.59 4.39 8.30", "N 0.01 6.62 8.30", "N 4.36 2.16 8.01", "N 2.24 0.04 8.01", "Nb 4.40 4.40 4.20", "Nb 6.60 6.60 4.20", "Nb 4.40 0.00 4.20", "Nb 6.60 2.20 4.20", "Nb 0.00 4.40 4.20", "Nb 2.20 6.60 4.20", "Nb 0.00 0.00 4.20", "Nb 2.20 2.20 4.20", "N 6.60 4.40 4.20", "N 0.00 6.60 4.20", "N 6.60 0.00 4.20", "N 0.00 2.20 4.20", "N 2.20 4.40 4.20", "N 4.40 6.60 4.20", "N 2.20 0.00 4.20", "N 4.40 2.20 4.20"]}, "notes_on_the_results": {"doubts": ["An added atom is bonded to a held one, so the slab is thin for this layer.", "In r²SCAN+rVV10 the work function of the slab's held back has moved by -0.44 eV (13%), so the slab is thin for this layer."]}, "run_times": ["r²SCAN+rVV10 relaxation of the starting surface in our DFT code, with other functionals' single points (64 atoms): 2,398 s on 16 vCPUs (Intel Xeon).", "r²SCAN+rVV10 relaxations of a gas in our DFT code, with other functionals' single points, 8 runs (1 to 6 atoms): 29 to 2,282 s each on 8 vCPUs (AMD EPYC, AMD EPYC 9755).", "relaxations with the treatment undone, on the learned potential PET-MAD-S (1.6): 21 s on 32 vCPUs (AMD EPYC 9755).", "r²SCAN+rVV10 relaxations of the surfaces that products leave behind, in our DFT code, with other functionals' single points, 2 runs (63 to 72 atoms): 1,122 to 5,622 s each on 32 vCPUs (Intel Xeon 6975P-C).", "basin hopping on the learned potentials PET-MAD-XS and PET-MAD-S (1.6), 4 runs (76 atoms): 1,032 to 1,459 s each on 16 vCPUs (AMD EPYC, Intel Xeon).", "random changes to structures, with no calculation: 8 s on 4 vCPUs (AMD EPYC).", "relaxations with a learned potential, and not DFT, 3 runs (76 atoms): 2 to 33 s each on one shared H100.", "r²SCAN+rVV10 relaxations of a coverage's candidates in our DFT code, with other functionals' single points, 2 runs (76 atoms): 1,247 to 3,614 s each on 32 vCPUs (AMD EPYC 9755).", "a look for atoms to remove, on the learned potential PET-MAD-S (1.6): 36 s on 32 vCPUs (AMD EPYC 9755)."]}